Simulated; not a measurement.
{"formula": "FeCoSi2", "space_group": "P2_1", "property": "magnetic ground state among collinear orders", "method": {"name": "r²SCAN", "program": "dft", "known_error": "On metals of V to Ni other than oxides and halides in our tests, it told rightly whether a magnet has a net moment or is an antiferromagnet in 82 of 96, made strong magnets' net moments 14% too large on average, and gave moments to 13 of 22 that have no magnetic order. Its competing phases and elements may have used one too. Put on one zero, their energies agreed within 0.13 meV per atom in nine of ten, but about one magnetic run in fifty ended in another state."}, "notes": ["The moments are spins alone, and a site's is that within a sphere whose radius is about 0.4 of its atom's shortest bond.", "A label such as Si1 counts that element's sites, in the structure's order.", "Moments that are too large can reverse the polarisation's sign, as they do in iron.", "In our tests r²SCAN made most magnetic metals' net moments too large, a few by over half. A weak moment can be several times too large, and even a large one may not be real."], "caution": "Some of these results are doubtful; see the notes after them.", "structure": {"cell": {"a": 4.407, "b": 4.405, "c": 4.409, "beta": 90.22}, "sites": [["Fe", "2a", 0.1415, 0, 0.3872], ["Co", "2a", 0.3626, 0.2793, 0.8924], ["Si", "2a", 0.1563, 0.7995, 0.9045], ["Si", "2a", 0.3416, 0.4836, 0.4113]], "relaxed_in": "r²SCAN", "starting_structure": "a calculated one from the Materials Project"}, "values": {"magnetic_order": "ferromagnetic", "kind_of_order_is_decided_in_this_method": true, "net_moment_μB_per_formula_unit": 1.05, "magnetisation_T": 0.28, "site_moments_μB": {"Fe": 0.74, "Co": 0.5, "Si1": -0.04, "Si2": -0.04}, "spin_polarisation_at_fermi_level_percent": -43, "list_of_orders": [{"order": "parallel spins", "energy_meV_per_magnetic_atom": 0}, {"order": "spins opposed in all of the Fe–Fe pairs at 3.97 Å (1.2 μB on Fe and no moment on Co)", "energy_meV_per_magnetic_atom": 26}, {"order": "spins opposed in none of the Co–Co pairs at 2.68 Å, half of the Co–Fe pairs at 2.72 Å and all of the Fe–Fe pairs at 3.97 Å (0.5 μB on Fe and 0.7 μB on Co)", "energy_meV_per_magnetic_atom": 28}, {"order": "spins opposed in all of the Co–Co pairs at 2.68 Å, none of the Co–Fe pairs at 2.72 Å and all of the Fe–Fe pairs at 3.97 Å (1.2 μB on Fe and 0.2 μB on Co)", "energy_meV_per_magnetic_atom": 31}]}, "ground_state": {"method": "r²SCAN", "program": "dft", "energy_above_hull_meV_per_atom": 0}, "notes_on_the_results": {"notes": ["By their coarse meshes of k-points, the list's energies can be several meV off.", "The polarisation is averaged over about 0.1 eV, and is negative since it favours the minority spin.", "This is the lowest state found from 22 collinear starts. The list's distances and energies, per Fe or Co atom, are from rougher runs with fewer k-points, on the structure relaxed from parallel spins. With the two compared states relaxed and with the full k-points, the best other state lies 24 meV per Fe or Co atom higher. The list leaves out further states, from +30 up.", "The minority spin has a gap of 0.40 eV, with the Fermi level within 0.05 eV of its lower edge."]}}